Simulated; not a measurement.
{"conductor": "MoSi2 (C11b)", "space_group": "I4/mmm (139)", "shape": "a free-standing wire along [001]", "atoms_in_the_bare_cut's_repeat": "Mo16Si32", "nominal_diameter_nm_at_r²SCAN's_lattice": 1.02, "series": ["The wires of MoSi2 (C11b) along [001]"], "about": "The ballistic conductance counts the channels that are open along the current, with the atoms at rest. It's the most that this perfect periodic structure could pass, with ideal contacts, and isn't a resistivity: a real line conducts far less once it's longer than a mean free path, and roughness can scatter its surface's states most.", "method": "Plane-wave PAW DFT in VASP, in r²SCAN, PBEsol, RPBE and PBEsol+SOC, at 450 eV, with the datasets Si and Mo_pv, about 11 Å of vacuum and no dipole correction. The structure is r²SCAN's, and in PBEsol and RPBE it's scaled evenly to that method's own bulk volume, without being relaxed again. PBEsol+SOC adds spin–orbit coupling to PBEsol's converged potential, without further self-consistency. The self-consistent run, which gives the work function, has a Gaussian smearing of 0.06 eV, and k-points that span 60 Å or more. In its fixed potential we took the bands and their slopes at 31 k-points in r²SCAN, on a mesh that is 3 times as fine near the Fermi level. Our own script then continued each level linearly across its cell of that mesh, found the chemical potential at 300 K, and averaged the number of open channels over the electrons' energies. The bulk's values are calculated likewise, along the same direction. The nominal diameter and cross-section are those of a cylinder that holds the conductor's atoms at the bulk's mean volume for an atom. The excess energy is at 0 K, over as much of the bulk crystal as its atoms make. 1 fΩ m² is 10⁻¹⁵ Ω m², and one quantum is 77.5 µS.", "structure_found_by": "Of the round cuts of about this diameter through the crystal, we took the one that breaks the fewest bonds for its girth and keeps near the formula, by a count of bonds and not by DFT. It keeps r²SCAN's bulk lattice along its axis, in the shortest repeat. PBEsol relaxed all its atoms, both as cut and from a shaken start with no symmetry. The shaken one ended no lower, to within 13 meV, so r²SCAN then relaxed the other. Longer repeats and other packings weren't searched, so it needn't be the lowest form, and a real wire might reconstruct or break up. r²SCAN's relaxation has 0.1 eV of smearing, and k-points that span 40 Å or more. With those it also tried a start with parallel moments and one with mixed signs. No moment of 0.1 μB stayed that lowers the cell by 3 meV, so the final runs start with no spin.", "tests": "Our sums gave free electrons' exact conductance within 1% in one, two and three dimensions, but they can miscount at a node or a small gap, usually upwards, unless the mesh there is very fine. Several metals' bulk conductances are within about 1% of those that a second code, our DFT code, gave by another method, and CoSi's and CuAl2's within 3%. A finer mesh moved most tested bulks' by at most about 1%. In six wires, of Cu, Ru, Mo, NiAl, CoSi and NbAs, a cutoff of 600 eV, 5 Å more vacuum or denser k-points in the self-consistent run moved r²SCAN's conductance by at most 1.3%, its excess energy by 0.2% and its work function by 0.09 eV (2%). Two other settings matter more. ", "lab_check": "The conductance hasn't been checked against measurements. The work functions missed our check, on 24 clean faces of ten elements, in films of 1.5 nm or more, against Derry, Kern and Worth's recommended values (as arXiv:1902.07811 quotes them). On average r²SCAN's were 0.28 eV (5.9%) off, PBEsol's 0.20 eV (4.2%) and RPBE's 0.41 eV (8.7%), mostly too low, where our mark was 5%. Their changes between faces were 38 to 43% off, against a mark of 35%, though about 89% had the right sign.", "results": {"r²SCAN": {"ballistic_conductance_along": {"[001]": {"in_quanta_of_2e2_over_h": 5.08, "per_area_of_the_cross_section_per_fOhm_m2": 0.479, "the_bulk's_per_fOhm_m2": 0.12, "over_the_bulk's": 4.0, "quanta_with_the_chemical_potential_shifted_by_eV": {"-0.2": 7.51, "-0.1": 5.93, "+0.1": 4.28, "+0.2": 3.39}, "conductivity_over_the_bulk's_if_all_states_had_one_lifetime": 2.76}}, "density_of_states_at_the_chemical_potential_per_eV_and_atom_of_the_conductor": 0.261, "the_bulk's_density_of_states": 0.0679, "work_function_eV": 4.33, "excess_energy_eV_per_atom": 0.771, "excess_energy_per_nominal_surface_J_m2": 2.36}, "PBEsol": {"lengths_scaled_by": 0.9975, "ballistic_conductance_along": {"[001]": {"in_quanta_of_2e2_over_h": 5.3, "per_area_of_the_cross_section_per_fOhm_m2": 0.503, "the_bulk's_per_fOhm_m2": 0.141, "over_the_bulk's": 3.58, "quanta_with_the_chemical_potential_shifted_by_eV": {"-0.2": 7.53, "-0.1": 5.94, "+0.1": 3.91, "+0.2": 4.18}, "conductivity_over_the_bulk's_if_all_states_had_one_lifetime": 2.38}}, "density_of_states_at_the_chemical_potential_per_eV_and_atom_of_the_conductor": 0.377, "the_bulk's_density_of_states": 0.0801, "work_function_eV": 4.37, "excess_energy_eV_per_atom": 0.827, "excess_energy_per_nominal_surface_J_m2": 2.55}, "RPBE": {"lengths_scaled_by": 1.0085, "ballistic_conductance_along": {"[001]": {"in_quanta_of_2e2_over_h": 5.13, "per_area_of_the_cross_section_per_fOhm_m2": 0.476, "the_bulk's_per_fOhm_m2": 0.13, "over_the_bulk's": 3.65, "quanta_with_the_chemical_potential_shifted_by_eV": {"-0.2": 8.22, "-0.1": 6.05, "+0.1": 3.83, "+0.2": 3.44}, "conductivity_over_the_bulk's_if_all_states_had_one_lifetime": 2.42}}, "density_of_states_at_the_chemical_potential_per_eV_and_atom_of_the_conductor": 0.427, "the_bulk's_density_of_states": 0.0802, "work_function_eV": 4.21, "excess_energy_eV_per_atom": 0.681, "excess_energy_per_nominal_surface_J_m2": 2.05}, "PBEsol+SOC": {"lengths_scaled_by": 0.9975, "ballistic_conductance_along": {"[001]": {"in_quanta_of_2e2_over_h": 5.08, "per_area_of_the_cross_section_per_fOhm_m2": 0.482, "the_bulk's_per_fOhm_m2": 0.14, "over_the_bulk's": 3.44, "quanta_with_the_chemical_potential_shifted_by_eV": {"-0.2": 7.54, "-0.1": 5.96, "+0.1": 3.47, "+0.2": 4.09}, "conductivity_over_the_bulk's_if_all_states_had_one_lifetime": 2.15}}, "density_of_states_at_the_chemical_potential_per_eV_and_atom_of_the_conductor": 0.396, "the_bulk's_density_of_states": 0.08}}, "agreement_on_the_conductance_per_area": {"[001]": {"range_across_methods_as_percent_of_their_mean": 6, "it_is": "above the bulk's in every method"}}, "inside_the_wire": {"about": "In r²SCAN. The shares of the conductance along [001] weigh each state by its projections on the atoms' spheres, which favour d orbitals.", "a_bond_joins_atoms_of_the_ideal_cut_within_A": 3.13, "percent_of_the_bulk's_bonds_lost": 20, "mean_change_in_a_bond's_length_percent": -1.3, "widest_distance_across_between_nuclei_A": 9.5, "percent_of_atoms_that_lost_a_bond": 75, "percent_of_the_conductance_on_those": 91}, "structure_in_r²SCAN": {"repeat_A": [[7.8199, 0.0, 0.0]], "currents'_directions": {"[001]": [1.0, 0.0, 0.0]}, "atoms_A": [["Mo", 3.91, 5.15, 7.378], ["Si", 6.519, 5.15, 7.307], ["Si", 1.301, 5.15, 7.307], ["Mo", 0.0, 3.608, 8.92], ["Si", 2.609, 3.537, 8.92], ["Si", 5.211, 3.537, 8.92], ["Mo", 0.0, 6.692, 8.92], ["Si", 2.609, 6.763, 8.92], ["Si", 5.211, 6.763, 8.92], ["Mo", 3.91, 5.15, 10.462], ["Si", 6.519, 5.15, 10.533], ["Si", 1.301, 5.15, 10.533], ["Mo", 0.0, 3.617, 5.795], ["Si", 2.638, 3.608, 5.769], ["Si", 5.182, 3.608, 5.769], ["Mo", 3.91, 2.025, 7.387], ["Si", 6.548, 1.998, 7.378], ["Si", 1.272, 1.998, 7.378], ["Mo", 0.0, 6.683, 5.795], ["Si", 2.638, 6.692, 5.769], ["Si", 5.182, 6.692, 5.769], ["Mo", 3.91, 8.275, 7.387], ["Si", 6.548, 8.302, 7.378], ["Si", 1.272, 8.302, 7.378], ["Mo", 3.91, 2.025, 10.453], ["Si", 6.548, 1.998, 10.462], ["Si", 1.272, 1.998, 10.462], ["Mo", 3.91, 8.275, 10.453], ["Si", 6.548, 8.302, 10.462], ["Si", 1.272, 8.302, 10.462], ["Mo", 0.0, 3.617, 12.045], ["Si", 2.638, 3.608, 12.071], ["Si", 5.182, 3.608, 12.071], ["Mo", 0.0, 6.683, 12.045], ["Si", 2.638, 6.692, 12.071], ["Si", 5.182, 6.692, 12.071], ["Mo", 3.91, 5.15, 4.288], ["Si", 6.51, 5.15, 4.181], ["Si", 1.31, 5.15, 4.181], ["Mo", 0.0, 0.518, 8.92], ["Si", 2.6, 0.411, 8.92], ["Si", 5.22, 0.411, 8.92], ["Mo", 0.0, 9.782, 8.92], ["Si", 2.6, 9.889, 8.92], ["Si", 5.22, 9.889, 8.92], ["Mo", 3.91, 5.15, 13.552], ["Si", 6.51, 5.15, 13.659], ["Si", 1.31, 5.15, 13.659]]}, "run_times": ["r²SCAN relaxation of a bulk crystal, in VASP, 2 runs (3 atoms): 66 to 120 s each on 16 vCPUs (AMD EPYC).", "r²SCAN bands of a bulk crystal, in VASP (3 atoms): 1,870 s on 32 vCPUs (AMD EPYC).", "PBEsol relaxation of a bulk crystal, in VASP, 2 runs (3 atoms): 22 to 82 s each on 16 vCPUs (AMD EPYC).", "PBEsol bands of a bulk crystal, in VASP (3 atoms): 636 s on 32 vCPUs (AMD EPYC).", "RPBE relaxation of a bulk crystal, in VASP, 2 runs (3 atoms): 21 to 88 s each on 16 vCPUs (AMD EPYC).", "RPBE bands of a bulk crystal, in VASP (3 atoms): 575 s on 32 vCPUs (AMD EPYC).", "PBEsol bands with spin–orbit coupling of a bulk crystal, in VASP (3 atoms): 6,465 s on 32 vCPUs (AMD EPYC).", "PBEsol relaxation of a wire, in VASP, 2 runs (48 atoms): 538 to 980 s each on 32 vCPUs (AMD EPYC).", "r²SCAN relaxation of a wire, in VASP (48 atoms): 839 s on 32 vCPUs (AMD EPYC).", "r²SCAN single point of a wire, in VASP, 2 runs (48 atoms): 684 to 1,016 s each on 32 vCPUs (AMD EPYC).", "r²SCAN bands of a wire, in VASP (48 atoms): 4,161 s on 32 vCPUs (AMD EPYC).", "r²SCAN single point of a bulk crystal, in VASP (3 atoms): 113 s on 16 vCPUs (AMD EPYC).", "PBEsol bands of a wire, in VASP (48 atoms): 2,888 s on 32 vCPUs (AMD EPYC).", "PBEsol single point of a bulk crystal, in VASP (3 atoms): 66 s on 16 vCPUs (AMD EPYC).", "RPBE bands of a wire, in VASP (48 atoms): 2,774 s on 32 vCPUs (AMD EPYC).", "RPBE single point of a bulk crystal, in VASP (3 atoms): 81 s on 16 vCPUs (AMD EPYC).", "PBEsol bands with spin–orbit coupling of a wire, in VASP (48 atoms): 10,729 s on 32 vCPUs (Intel Xeon)."]}